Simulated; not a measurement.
{"formula": "DyMoO4Cl", "space_group": "C2/m", "property": "elastic stiffness", "method": {"name": "r²SCAN, from the stresses under strains of about 1% with the atoms relaxed, at 0 K", "program": "our DFT code", "known_error": "In our tests of r²SCAN on semiconductors and insulators without moments, the bulk modulus was typically 6% from the measured one (167 crystals), and the shear modulus 4%, mostly too high (57)."}, "notes": ["The constants are the independent ones, in Voigt's notation, with x along a and y in the plane of a and b.", "The first three moduli are a polycrystal's, as Hill's means of Reuss's and Voigt's bounds, and they give the sound speeds and the Debye temperature. The hydrostatic bulk modulus is a single crystal's, in the limit of zero pressure. The minimum conductivity is Cahill's estimate of what vibrations alone would carry in the same solid fully disordered, at high temperature, and isn't the crystal's.", "An elastically stable crystal can still have unstable vibrations.", "With 4f held in the core, any softening from those electrons' order or their response to a strain is left out. In our tests on 19 such crystals of trivalent lanthanides, eight of them elements, the bulk modulus was typically 4% from the measured one.", "The remaining notes are on the crystal's structure and ground state.", "Dy is calculated as trivalent, with its 4f electrons held in the core, so their moment and levels are left out. Its PAW file is pslibrary's, regenerated with an added f projector that was set by agreement with VASP.", "The gap in r²SCAN is usually too narrow, but the 4f levels that are left out, above all Pr's and Tb's, can really lie inside a wide gap, and make the real one narrower still."], "caution": "Some of these results are doubtful; see the notes after them.", "structure": {"cell": {"a": 10.223, "b": 7.224, "c": 6.82, "beta": 107.25}, "sites": [["Dy", "4i", 0.2229, 0, 0.1105], ["Mo", "4i", 0.3625, 0, 0.7315], ["O", "4i", 0.2953, 0, 0.4654], ["O", "4i", 0.4584, 0, 0.2007], ["O", "8j", 0.1997, 0.3106, 0.1529], ["Cl", "4i", 0.0092, 0, 0.7636]], "relaxed_in": "r²SCAN", "starting_structure": "a calculated one from the Materials Project"}, "values": {"bulk_modulus_GPa": 81.1, "shear_modulus_GPa": 23.1, "young_modulus_GPa": 63.3, "poisson_ratio": 0.37, "elastically_stable": true, "elastic_constants_GPa": {"C11": 154, "C12": 44.0, "C13": 69.0, "C22": 166, "C23": 29.4, "C33": 131, "C44": 15.8, "C55": 37.0, "C66": 5.9, "C15": 9.5, "C25": -3.8, "C35": -4.9, "C46": 4.2}, "density_g_per_cm3": 4.94, "hydrostatic_bulk_modulus_GPa": 80.5, "bulk_modulus_bounds_GPa": [80.5, 81.7], "shear_modulus_bounds_GPa": [14.0, 32.3], "universal_anisotropy_index": 6.6, "bulk_over_shear_modulus": 3.51, "young_moduli_along_x_y_z_GPa": [108, 151, 96.9], "linear_compressibilities_along_x_y_z_per_TPa": [2.92, 4.35, 5.15], "longitudinal_sound_speed_km_per_s": 4.76, "transverse_sound_speed_km_per_s": 2.16, "mean_sound_speed_km_per_s": 2.44, "debye_temperature_K": 281, "minimum_lattice_thermal_conductivity_W_per_m_K": 0.76}, "ground_state": {"method": "r²SCAN", "program": "our DFT code", "energy_above_hull_meV_per_atom": 0, "magnetic_order_without_4f_moments": "none"}, "notes_on_the_results": {"notes": ["The crystal is so anisotropic that its polycrystal's shear modulus, and what follows from that, is only a rough guide."]}, "run_times": {"this_property": ["Our DFT code, r²SCAN relaxation in a fixed cell for the elastic constants, 9 runs (14 atoms, 84 k-points): from 12 s (2 steps) to 43 s (6 steps) on 16 vCPUs, summing to 3.4 min."]}}